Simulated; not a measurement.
{"formula": "Tb", "space_group": "P6_3/mmc", "property": "relaxed structure and ground state", "method": {"name": "MS2", "program": "VASP 6.6.1", "in_general": "The crystal is relaxed with density functional theory in VASP, a plane-wave PAW code, using MS2, a meta-GGA functional, with spin. DFT starts from a learned potential's guess (PET-MAD or PET-OMat) where that lies near the starting structure, and from the starting structure too where the guess goes far. A few collinear magnetic orders are tried wherever a moment survives, and the relaxation keeps the starting symmetry unless such an order lowers it. All this is at 0 K, for perfectly ordered crystals, without zero-point energy, spin–orbit coupling, a Hubbard U or long-range dispersion forces. VASP gives the energies, forces and stresses, and our own optimiser moves the atoms and the cell, with the stress corrected for the finite cutoff. In our tests, runs on one structure settled in states up to 0.17 eV per atom apart, and volumes were up to 8% too small.", "caveats": ["Holding 4f in the core can leave false steps in formation energy against La and Lu, which keep it in the valence. We haven't measured them in MS2. A frozen 4f shell overstates the lanthanides' contraction. In our r²SCAN tests against measured cells, insulators' volumes were typically 2% too large with Pr or Nd and 1 to 2% too small with Dy to Tm, against 0.5% too large with Y, La or Lu.", "Our PAW files hold the 4f electrons of Tb in the core, as those of a trivalent ion, so its 4f moments and levels are left out unless a method treats that shell by name."]}, "notes": ["Tb is calculated as trivalent, with its 4f electrons held in the core, so their moment and levels are left out.", "Holding 4f in the core can leave false steps in formation energy against La and Lu, which keep it in the valence. We haven't measured them in MS2. A frozen 4f shell overstates the lanthanides' contraction. In our r²SCAN tests against measured cells, insulators' volumes were typically 2% too large with Pr or Nd and 1 to 2% too small with Dy to Tm, against 0.5% too large with Y, La or Lu."], "values": {"volume_Å3_per_atom": 30.81, "density_g_per_cm3": 8.57, "formation_energy_eV_per_atom": 0.0, "band_gap_eV": 0.0, "magnetic_order_without_4f_moments": "none"}, "structure": {"cell": {"a": 3.572, "c": 5.576}, "sites": [["Tb", "2c", "1/3", "2/3", 0.25]], "relaxed_in": "MS2", "starting_structure": "a measured one from the Crystallography Open Database", "before_relaxation": {"space_group": "P6_3/mmc", "cell": {"a": 3.601, "c": 5.694}, "sites": [["Tb", "2c", "1/3", "2/3", 0.25]]}}, "measured": ["Measured at an unlisted temperature: a = 3.601 Å and c = 5.694 Å (Spedding et al., Acta Crystallographica, 1956; COD 9010992). The relaxed volume is 3.6% smaller."], "notes_on_the_results": {"notes": ["Relaxed Tb: space group P6_3/mmc, 2 atoms in the primitive cell, 30.81 Å³ per atom, 8.57 g/cm³", "Neighbours: Tb has 12 Tb (6 at 3.47 and 6 at 3.57 Å) [anticuboctahedron].", "Formation energy: 0.000 eV per atom, from hcp Tb (space group P6_3/mmc).", "Magnetism: no moments. No lower state came from starting with parallel or opposed spins. Tb's 4f moment is left out, since its 4f electrons are held in the core.", "Band gap (MS2): none, so it is a metal. The density of states at the Fermi level, averaged over about 0.1 eV, is 1.76 per eV per atom."]}, "run_times": {"this_calculation": ["VASP, MS2 single point, 7 runs (light settings): from 14 s (2 atoms, 847 k-points) to 93 s (4 atoms, 378 k-points, spin-polarised) on 4 vCPUs (Intel Xeon), summing to 4.8 min.", "The learned potential PET-OMat, finite-difference Hessian to precondition DFT's relaxation, 2 runs (2 atoms): 8 to 12 s each on 4 vCPUs (Intel Xeon).", "VASP, MS2 relaxation, 2 runs (2 atoms): 72 s (847 k-points, 4 steps) and 92 s (2,250 k-points, 3 steps) on 4 vCPUs (Intel Xeon).", "VASP, MS2 single point with band energies (2 atoms, 847 k-points, bands at 174 k-points): 63 s on 4 vCPUs (Intel Xeon).", "Together these used 36 vCPU-minutes."]}}